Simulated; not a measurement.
{"series": "recombinative desorption, as the cover of the other sites changes (reaction: H* + H* → H₂(g); crystal: Ge; face: (001)-2×1; at the two atoms of one dimer (Ge–H and Ge–H))", "what_changes": "the cover of the other sites", "about": "These values are gathered from the members' own records, and the series may have further members that aren't given here. A pair of members is compared in the methods that have both. The methods disagree on it if two put it in opposite orders, each by more than any stated margin, and it's otherwise too close to tell if one is within that margin. Signs are counted likewise. A percentage is null where the mean size is within the margin. Agreement between methods doesn't show that they're right.", "quantities": [{"quantity": "the barrier from the lowest earlier minimum on the surface to the saddle, in eV", "methods_and_checks": [{"for": ["Cl", "H"], "about": "Plane-wave PAW DFT on slabs in the DFT code, with no zero-point terms. A learned potential proposed the structures, r²SCAN+rVV10 converged them, and any other method is a single point on those. This sort of step missed our check against measurements. Against 6 measured barriers to the desorption of H₂ from Si, Ge and diamond, and of HCl and HBr from Ge, with zero-point terms added and the lowest of our mechanisms for each, r²SCAN+rVV10 was off by 0.33 eV on average (15% of their mean size), and too high in 4. On the same structures the error was 0.34 eV (15%) in HSE06-D3(BJ), 0.43 eV (19%) in rev-vdW-DF2, 0.49 eV (21%) in RPBE. Of 8 differences over 0.3 eV between those cases, r²SCAN+rVV10 had the right sign in 8, and was off by 0.63 eV (39%) on average. Most of the references rest on desorption peaks with an assumed prefactor, and are uncertain by about 15%. The largest misses, on diamond, are each for one mechanism. RPBE has no dispersion term, so can put a state that dispersion binds, as it does a large adsorbed molecule, far too high. The methods' agreement is therefore also counted without it. A value “on a cluster” is a hybrid's on the slab, corrected to the named method on a cluster that is cut from it, and so isn't independent of that hybrid's."}, {"for": ["none"], "about": "Plane-wave PAW DFT on slabs in the DFT code, with no zero-point terms. A learned potential proposed the structures, r²SCAN+rVV10 converged them, and any other method is a single point on those. This sort of step missed our check against measurements. Against 6 measured barriers to the desorption of H₂ from Si, Ge and diamond, and of HCl and HBr from Ge, with zero-point terms added and the lowest of our mechanisms for each, r²SCAN+rVV10 was off by 0.33 eV on average (15% of their mean size), and too high in 4. On the same structures the error was 0.34 eV (15%) in HSE06-D3(BJ), 0.43 eV (19%) in rev-vdW-DF2, 0.49 eV (21%) in RPBE. Of 8 differences over 0.3 eV between those cases, r²SCAN+rVV10 had the right sign in 8, and was off by 0.63 eV (39%) on average. Most of the references rest on desorption peaks with an assumed prefactor, and are uncertain by about 15%. The largest misses, on diamond, are each for one mechanism. RPBE has no dispersion term, so can put a state that dispersion binds, as it does a large adsorbed molecule, far too high. The methods' agreement is therefore also counted without it."}], "members": [{"member": "Cl", "r²SCAN+rVV10": 2.15, "HSE06-D3(BJ)": 2.22, "rev-vdW-DF2": 1.85, "RPBE": 1.93, "ωB97M-V on a cluster": 2.56}, {"member": "H", "r²SCAN+rVV10": 2.14, "HSE06-D3(BJ)": 2.2, "rev-vdW-DF2": 1.83, "RPBE": 1.91, "ωB97M-V on a cluster": 2.53}, {"member": "none", "note": "Its own record lists a doubt.", "r²SCAN+rVV10": 1.97, "HSE06-D3(BJ)": 1.98, "rev-vdW-DF2": 1.7, "RPBE": 1.74}], "agreement": {"margin": 0.03, "all methods but RPBE and ωB97M-V on a cluster": {"on_each_member's_sign": {"agree": 3, "disagree": 0}, "on_each_pair's_order": {"agree": 2, "disagree": 0, "too_close_to_tell": 1}}, "all methods": {"on_each_member's_sign": {"agree": 3, "disagree": 0}, "on_each_pair's_order": {"agree": 2, "disagree": 0, "too_close_to_tell": 1}}, "HSE06-D3(BJ) against r²SCAN+rVV10": {"on_each_member's_sign": {"agree": 3, "disagree": 0}, "on_each_pair's_order": {"agree": 2, "disagree": 0, "too_close_to_tell": 1}, "mean_difference": 0.0467, "mean_absolute_difference_as_percent_of_the_mean_size": 2.2, "mean_absolute_difference_in_changes_between_members_as_percent_of_their_mean_size": 33.3}, "rev-vdW-DF2 against r²SCAN+rVV10": {"on_each_member's_sign": {"agree": 3, "disagree": 0}, "on_each_pair's_order": {"agree": 2, "disagree": 0, "too_close_to_tell": 1}, "mean_difference": -0.293, "mean_absolute_difference_as_percent_of_the_mean_size": 14.1, "mean_absolute_difference_in_changes_between_members_as_percent_of_their_mean_size": 22.2}, "RPBE against r²SCAN+rVV10": {"on_each_member's_sign": {"agree": 3, "disagree": 0}, "on_each_pair's_order": {"agree": 2, "disagree": 0, "too_close_to_tell": 1}, "mean_difference": -0.227, "mean_absolute_difference_as_percent_of_the_mean_size": 10.9, "mean_absolute_difference_in_changes_between_members_as_percent_of_their_mean_size": 5.6}, "ωB97M-V on a cluster against r²SCAN+rVV10": {"on_each_member's_sign": {"agree": 2, "disagree": 0}, "on_each_pair's_order": {"agree": 0, "disagree": 0, "too_close_to_tell": 1}, "mean_difference": 0.4, "mean_absolute_difference_as_percent_of_the_mean_size": 18.6, "mean_absolute_difference_in_changes_between_members_as_percent_of_their_mean_size": null}}}, {"quantity": "the largest rise on the whole way from the reactants to the products, any desorption included, in eV", "methods_and_checks": [{"for": ["Cl", "H"], "about": "Plane-wave PAW DFT on slabs in the DFT code, with no zero-point terms. A learned potential proposed the structures, r²SCAN+rVV10 converged them, and any other method is a single point on those. This sort of step missed our check against measurements. Against 6 measured barriers to the desorption of H₂ from Si, Ge and diamond, and of HCl and HBr from Ge, with zero-point terms added and the lowest of our mechanisms for each, r²SCAN+rVV10 was off by 0.33 eV on average (15% of their mean size), and too high in 4. On the same structures the error was 0.34 eV (15%) in HSE06-D3(BJ), 0.43 eV (19%) in rev-vdW-DF2, 0.49 eV (21%) in RPBE. Of 8 differences over 0.3 eV between those cases, r²SCAN+rVV10 had the right sign in 8, and was off by 0.63 eV (39%) on average. Most of the references rest on desorption peaks with an assumed prefactor, and are uncertain by about 15%. The largest misses, on diamond, are each for one mechanism. RPBE has no dispersion term, so can put a state that dispersion binds, as it does a large adsorbed molecule, far too high. The methods' agreement is therefore also counted without it. A value “on a cluster” is a hybrid's on the slab, corrected to the named method on a cluster that is cut from it, and so isn't independent of that hybrid's."}, {"for": ["none"], "about": "Plane-wave PAW DFT on slabs in the DFT code, with no zero-point terms. A learned potential proposed the structures, r²SCAN+rVV10 converged them, and any other method is a single point on those. This sort of step missed our check against measurements. Against 6 measured barriers to the desorption of H₂ from Si, Ge and diamond, and of HCl and HBr from Ge, with zero-point terms added and the lowest of our mechanisms for each, r²SCAN+rVV10 was off by 0.33 eV on average (15% of their mean size), and too high in 4. On the same structures the error was 0.34 eV (15%) in HSE06-D3(BJ), 0.43 eV (19%) in rev-vdW-DF2, 0.49 eV (21%) in RPBE. Of 8 differences over 0.3 eV between those cases, r²SCAN+rVV10 had the right sign in 8, and was off by 0.63 eV (39%) on average. Most of the references rest on desorption peaks with an assumed prefactor, and are uncertain by about 15%. The largest misses, on diamond, are each for one mechanism. RPBE has no dispersion term, so can put a state that dispersion binds, as it does a large adsorbed molecule, far too high. The methods' agreement is therefore also counted without it."}], "members": [{"member": "Cl", "r²SCAN+rVV10": 2.15, "HSE06-D3(BJ)": 2.22, "rev-vdW-DF2": 1.85, "RPBE": 1.93, "ωB97M-V on a cluster": 2.56}, {"member": "H", "r²SCAN+rVV10": 2.14, "HSE06-D3(BJ)": 2.2, "rev-vdW-DF2": 1.83, "RPBE": 1.91, "ωB97M-V on a cluster": 2.53}, {"member": "none", "note": "Its own record lists a doubt.", "r²SCAN+rVV10": 1.97, "HSE06-D3(BJ)": 1.98, "rev-vdW-DF2": 1.7, "RPBE": 1.74}], "agreement": {"margin": 0.03, "all methods but RPBE and ωB97M-V on a cluster": {"on_each_member's_sign": {"agree": 3, "disagree": 0}, "on_each_pair's_order": {"agree": 2, "disagree": 0, "too_close_to_tell": 1}}, "all methods": {"on_each_member's_sign": {"agree": 3, "disagree": 0}, "on_each_pair's_order": {"agree": 2, "disagree": 0, "too_close_to_tell": 1}}, "HSE06-D3(BJ) against r²SCAN+rVV10": {"on_each_member's_sign": {"agree": 3, "disagree": 0}, "on_each_pair's_order": {"agree": 2, "disagree": 0, "too_close_to_tell": 1}, "mean_difference": 0.0467, "mean_absolute_difference_as_percent_of_the_mean_size": 2.2, "mean_absolute_difference_in_changes_between_members_as_percent_of_their_mean_size": 33.3}, "rev-vdW-DF2 against r²SCAN+rVV10": {"on_each_member's_sign": {"agree": 3, "disagree": 0}, "on_each_pair's_order": {"agree": 2, "disagree": 0, "too_close_to_tell": 1}, "mean_difference": -0.293, "mean_absolute_difference_as_percent_of_the_mean_size": 14.1, "mean_absolute_difference_in_changes_between_members_as_percent_of_their_mean_size": 22.2}, "RPBE against r²SCAN+rVV10": {"on_each_member's_sign": {"agree": 3, "disagree": 0}, "on_each_pair's_order": {"agree": 2, "disagree": 0, "too_close_to_tell": 1}, "mean_difference": -0.227, "mean_absolute_difference_as_percent_of_the_mean_size": 10.9, "mean_absolute_difference_in_changes_between_members_as_percent_of_their_mean_size": 5.6}, "ωB97M-V on a cluster against r²SCAN+rVV10": {"on_each_member's_sign": {"agree": 2, "disagree": 0}, "on_each_pair's_order": {"agree": 0, "disagree": 0, "too_close_to_tell": 1}, "mean_difference": 0.4, "mean_absolute_difference_as_percent_of_the_mean_size": 18.6, "mean_absolute_difference_in_changes_between_members_as_percent_of_their_mean_size": null}}}, {"quantity": "the reaction energy, in eV", "methods_and_checks": [{"for": ["Cl", "H"], "about": "Plane-wave PAW DFT on slabs in the DFT code, with no zero-point terms. A learned potential proposed the structures, r²SCAN+rVV10 converged them, and any other method is a single point on those. This sort of step missed our check against measurements. Against 6 measured barriers to the desorption of H₂ from Si, Ge and diamond, and of HCl and HBr from Ge, with zero-point terms added and the lowest of our mechanisms for each, r²SCAN+rVV10 was off by 0.33 eV on average (15% of their mean size), and too high in 4. On the same structures the error was 0.34 eV (15%) in HSE06-D3(BJ), 0.43 eV (19%) in rev-vdW-DF2, 0.49 eV (21%) in RPBE. Of 8 differences over 0.3 eV between those cases, r²SCAN+rVV10 had the right sign in 8, and was off by 0.63 eV (39%) on average. Most of the references rest on desorption peaks with an assumed prefactor, and are uncertain by about 15%. The largest misses, on diamond, are each for one mechanism. RPBE has no dispersion term, so can put a state that dispersion binds, as it does a large adsorbed molecule, far too high. The methods' agreement is therefore also counted without it. A value “on a cluster” is a hybrid's on the slab, corrected to the named method on a cluster that is cut from it, and so isn't independent of that hybrid's."}, {"for": ["none"], "about": "Plane-wave PAW DFT on slabs in the DFT code, with no zero-point terms. A learned potential proposed the structures, r²SCAN+rVV10 converged them, and any other method is a single point on those. This sort of step missed our check against measurements. Against 6 measured barriers to the desorption of H₂ from Si, Ge and diamond, and of HCl and HBr from Ge, with zero-point terms added and the lowest of our mechanisms for each, r²SCAN+rVV10 was off by 0.33 eV on average (15% of their mean size), and too high in 4. On the same structures the error was 0.34 eV (15%) in HSE06-D3(BJ), 0.43 eV (19%) in rev-vdW-DF2, 0.49 eV (21%) in RPBE. Of 8 differences over 0.3 eV between those cases, r²SCAN+rVV10 had the right sign in 8, and was off by 0.63 eV (39%) on average. Most of the references rest on desorption peaks with an assumed prefactor, and are uncertain by about 15%. The largest misses, on diamond, are each for one mechanism. RPBE has no dispersion term, so can put a state that dispersion binds, as it does a large adsorbed molecule, far too high. The methods' agreement is therefore also counted without it."}], "members": [{"member": "Cl", "r²SCAN+rVV10": 1.41, "HSE06-D3(BJ)": 1.39, "rev-vdW-DF2": 0.94, "RPBE": 0.82, "ωB97M-V on a cluster": 1.49}, {"member": "H", "r²SCAN+rVV10": 1.41, "HSE06-D3(BJ)": 1.4, "rev-vdW-DF2": 0.97, "RPBE": 0.86, "ωB97M-V on a cluster": 1.51}, {"member": "none", "note": "Its own record lists a doubt.", "r²SCAN+rVV10": 1.23, "HSE06-D3(BJ)": 1.2, "rev-vdW-DF2": 0.82, "RPBE": 0.68}], "agreement": {"margin": 0.03, "all methods but RPBE and ωB97M-V on a cluster": {"on_each_member's_sign": {"agree": 3, "disagree": 0}, "on_each_pair's_order": {"agree": 2, "disagree": 0, "too_close_to_tell": 1}}, "all methods": {"on_each_member's_sign": {"agree": 3, "disagree": 0}, "on_each_pair's_order": {"agree": 2, "disagree": 0, "too_close_to_tell": 1}}, "HSE06-D3(BJ) against r²SCAN+rVV10": {"on_each_member's_sign": {"agree": 3, "disagree": 0}, "on_each_pair's_order": {"agree": 2, "disagree": 0, "too_close_to_tell": 1}, "mean_difference": -0.02, "mean_absolute_difference_as_percent_of_the_mean_size": 1.5, "mean_absolute_difference_in_changes_between_members_as_percent_of_their_mean_size": 11.1}, "rev-vdW-DF2 against r²SCAN+rVV10": {"on_each_member's_sign": {"agree": 3, "disagree": 0}, "on_each_pair's_order": {"agree": 2, "disagree": 0, "too_close_to_tell": 1}, "mean_difference": -0.44, "mean_absolute_difference_as_percent_of_the_mean_size": 32.6, "mean_absolute_difference_in_changes_between_members_as_percent_of_their_mean_size": 33.3}, "RPBE against r²SCAN+rVV10": {"on_each_member's_sign": {"agree": 3, "disagree": 0}, "on_each_pair's_order": {"agree": 2, "disagree": 0, "too_close_to_tell": 1}, "mean_difference": -0.563, "mean_absolute_difference_as_percent_of_the_mean_size": 41.7, "mean_absolute_difference_in_changes_between_members_as_percent_of_their_mean_size": 22.2}, "ωB97M-V on a cluster against r²SCAN+rVV10": {"on_each_member's_sign": {"agree": 2, "disagree": 0}, "on_each_pair's_order": {"agree": 0, "disagree": 0, "too_close_to_tell": 1}, "mean_difference": 0.09, "mean_absolute_difference_as_percent_of_the_mean_size": 6.4, "mean_absolute_difference_in_changes_between_members_as_percent_of_their_mean_size": null}}}]}